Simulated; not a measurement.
{"material": "amorphous SiO₂/largely crystalline HfO₂ with an oxide layer of 75% Ti and 25% W", "family": "dipole layers between amorphous silica and largely crystalline hafnia", "design": {"dopant": "W", "codopant": "Ti", "share": 75}, "added_cations_1e14_per_cm2": {"Ti": 5.44, "W": 1.81}, "method": "Learned potentials made this structure. NEP89 quenched the two films, and PET-MAD relaxed them, and then, with every mass set to 25 u, melted the middle of the stack at 5000 K, held it at 3200 K for 4.5 ps, cooled it to 1400 K in 9 ps and then to 100 K, and relaxed it. r²SCAN at 500 eV (PAW, Γ point, dipole correction) then relaxed it for up to 12 steps, towards 0.12 eV/Å. Atoms tagged 0 stayed where the potentials put them, and those tagged 2 moved as one body. The undoped stacks' and crystalline oxides' values were calculated beforehand in the DFT code, with the same PAW files. A threshold shift is the vacuum step of a blank, which is the same stack with a layer of HfO₂, less this stack's.", "check_against_measurements": "This method missed its check: for six elements, differences between mean shifts were 0.32 V off, where 0.25 was allowed and predicting no change gives 0.44. That supports a large change's direction, and not its size. The other quantities are unchecked. Measured with Ti alone, in other stacks: about +0.25 V for 1 nm of its oxide (Maeng et al., Applied Physics Letters 96, 082905, 2010). No measured shift was compared for W.", "limits": "There is no silicon channel, gate metal or fixed charge, and the layer was put at the interface by hand. The potentials have no explicit long-range electrostatics. PET-MAD's energies favour large dipoles more than r²SCAN's do, so it probably exaggerates differences between layers. The slab's free faces can set its gap. The melt's height is fixed by an assumed volume for each oxide, which the added thickness mostly repeats.", "note": "This is one small glass. Its step scatters from glass to glass by 0.6 to 1.2 V, depending on the layer, so only the mean of many is a prediction. A state's shares are as the DFT code divides it among the atoms, and another division would give other shares.", "zero_of_the_shifts": "The blank only adds HfO₂ to HfO₂, which should shift nothing, yet its vacuum step lies 0.26 ± 0.05 V from that of the stack with no layer, for an unknown cause. So the zero of these shifts is unsure by about that much, and those from the blank were mostly more negative than the measured ones. This layer's mean shift is negative from the blank and positive from the stack with no layer, so the calculation doesn't show which way it moves a threshold.", "threshold_shift_of_all_cells_V": {"mean": -0.244, "standard_error": 0.078, "cells": 125, "mean_from_the_stack_with_no_layer": 0.011}, "r2SCAN": {"vacuum_step_hafnia_less_silica_eV": -0.556, "slab_gap_eV": 2.213, "highest_filled_state_shares": {"O": 0.95, "Si": 0.0, "Hf": 0.05, "Ti": 0.0, "W": 0.0}, "lowest_empty_state_shares": {"O": 0.19, "Si": 0.01, "Hf": 0.0, "Ti": 0.77, "W": 0.03}, "threshold_shift_V": -0.968, "largest_force_left_eV_per_angstrom": 0.063, "dopants": {"Ti": {"effective_coordination_number": 4.09, "oxygen_bond_angstrom": 1.879, "share_of_its_oxygens_on_Si": 0.29, "share_of_its_oxygens_on_Hf": 0.62}, "W": {"effective_coordination_number": 5.26, "oxygen_bond_angstrom": 1.884, "share_of_its_oxygens_on_Si": 0.17, "share_of_its_oxygens_on_Hf": 0.67}}, "Si_O_Si_bridges": 41, "oxygens_on_one_Si": 14, "O_O_bonds": 0}, "structure_from_the_learned_potentials": {"cell_angstrom": [10.5, 10.5, 29.0], "elements": "O Si Si O O O Si O O O O Si O Si Si O Si Si O O O Si Si O O O O O O O O O Si O O O Si Si O O O Si O O O O Si O Si O Si O O O O Si O O Si Si O O Si Si O O Si O Si O O O Hf O O Hf O O Hf O O O Hf Hf Hf O O Hf O O Hf O O Hf O O O Hf O O O O O O Hf Hf O O O O O O O O O O O Hf Hf O O O O O O Hf Hf O O Hf O O Hf Hf Hf O O O O Hf O Hf Hf Hf Ti O O Ti O O Ti O O O O O W Ti Ti O Ti O O O O O W O O O", "tags": "11011110011110101111101110110111100101000000001100000110011111001001000012212211222112212211122211111112211121121222122111212212221122222111122111111111111111111111111111", "positions_angstrom": [[1.316, 2.412, 9.513], [1.787, 8.086, 9.227], [0.545, 3.571, 8.677], [0.024, 2.708, 16.816], [0.152, 4.759, 9.785], [6.119, 1.078, 12.669], [0.971, 3.592, 13.339], [4.433, 6.752, 5.091], [5.133, 9.379, 5.586], [5.92, 9.149, 10.098], [4.823, 5.476, 9.297], [10.158, 6.207, 10.299], [8.88, 4.612, 15.854], [8.955, 9.348, 6.727], [3.075, 8.92, 11.776], [5.259, 4.156, 5.146], [5.838, 8.102, 11.36], [4.536, 7.051, 15.313], [3.424, 7.56, 16.473], [0.6, 2.944, 11.919], [7.886, 4.895, 12.379], [8.358, 6.497, 7.981], [4.636, 1.115, 11.888], [5.32, 4.764, 12.184], [10.174, 4.568, 13.703], [4.256, 7.725, 7.528], [8.81, 6.534, 9.503], [0.512, 7.606, 10.123], [6.817, 6.023, 7.904], [3.805, 10.269, 12.255], [10.03, 0.322, 15.476], [4.251, 7.81, 11.573], [5.859, 0.11, 9.341], [9.848, 2.943, 7.703], [9.446, 10.3, 7.941], [3.784, 7.862, 14.119], [4.066, 5.213, 5.524], [0.494, 1.791, 10.818], [5.896, 3.523, 7.557], [5.955, 1.586, 5.631], [10.474, 4.151, 5.414], [6.244, 3.152, 6.011], [1.408, 8.662, 7.764], [2.59, 8.597, 5.523], [10.284, 9.016, 5.802], [8.441, 7.936, 7.301], [6.63, 5.16, 11.369], [9.557, 1.576, 10.1], [6.064, 0.06, 6.245], [7.864, 3.404, 5.824], [1.165, 8.214, 6.231], [2.559, 4.74, 5.077], [1.379, 4.453, 7.58], [7.373, 0.634, 9.321], [0.773, 0.369, 11.566], [1.242, 4.994, 6.028], [0.971, 6.608, 6.06], [2.534, 6.661, 9.114], [9.118, 5.643, 13.078], [8.916, 0.245, 9.432], [4.94, 1.074, 10.274], [6.9, 4.292, 9.992], [9.262, 3.897, 6.489], [3.867, 6.323, 8.318], [1.723, 8.598, 12.711], [5.434, 0.229, 7.745], [4.122, 8.143, 5.93], [2.508, 9.13, 10.218], [6.134, 4.733, 8.618], [9.126, 5.378, 7.131], [7.634, 10.082, 6.088], [3.843, 5.244, 7.124], [5.489, 10.22, 19.724], [5.58, 7.633, 22.106], [5.578, 10.357, 21.913], [4.266, 4.031, 13.623], [9.079, 7.633, 22.105], [7.331, 5.147, 23.868], [9.272, 6.551, 16.306], [0.813, 2.509, 14.533], [9.082, 10.356, 21.913], [0.328, 2.706, 23.918], [9.079, 3.854, 23.495], [4.022, 2.345, 18.546], [6.735, 7.927, 17.552], [3.828, 5.148, 23.868], [9.077, 2.382, 22.105], [2.133, 8.49, 15.016], [3.828, 7.956, 23.92], [7.329, 2.705, 23.923], [8.928, 10.103, 19.851], [0.334, 6.548, 20.224], [3.099, 2.073, 16.671], [9.08, 9.103, 23.496], [0.33, 7.955, 23.919], [0.33, 10.398, 23.87], [3.95, 3.853, 19.987], [0.131, 2.32, 18.815], [4.963, 8.977, 18.002], [10.366, 5.861, 17.871], [2.318, 4.43, 13.413], [9.948, 8.721, 18.76], [4.13, 8.727, 20.228], [0.328, 5.148, 23.868], [2.08, 3.853, 23.494], [2.135, 4.745, 19.856], [0.235, 3.991, 20.047], [5.597, 0.988, 18.063], [7.329, 10.396, 23.87], [7.288, 0.992, 20.154], [5.557, 2.705, 14.646], [9.081, 5.107, 21.91], [3.868, 6.323, 20.276], [2.08, 10.356, 21.913], [5.58, 5.107, 21.912], [5.58, 2.382, 22.107], [7.352, 5.908, 20.285], [5.58, 3.854, 23.495], [7.329, 6.518, 22.394], [2.369, 6.196, 18.441], [8.89, 0.627, 18.065], [5.87, 3.528, 18.473], [2.08, 2.382, 22.105], [7.958, 6.369, 17.817], [3.829, 2.706, 23.921], [3.829, 1.267, 22.396], [7.304, 2.064, 18.117], [7.33, 7.955, 23.922], [2.078, 5.107, 21.911], [2.08, 9.103, 23.496], [10.48, 0.961, 20.24], [4.022, 1.105, 20.118], [0.328, 6.517, 22.394], [5.58, 9.104, 23.496], [0.328, 1.267, 22.395], [2.079, 7.634, 22.103], [3.829, 10.397, 23.871], [9.288, 9.187, 13.248], [8.361, 8.49, 16.263], [9.156, 5.245, 19.556], [2.157, 8.63, 18.573], [7.328, 1.268, 22.396], [3.829, 6.518, 22.394], [5.547, 5.125, 19.743], [10.036, 9.925, 16.893], [8.414, 2.322, 13.712], [7.729, 2.152, 16.113], [10.435, 9.256, 11.846], [8.675, 3.39, 18.856], [6.592, 6.734, 10.985], [9.424, 3.006, 15.414], [6.615, 8.552, 12.757], [9.937, 6.401, 11.892], [0.961, 0.481, 17.607], [9.23, 9.545, 10.499], [5.292, 6.524, 18.26], [3.731, 7.717, 18.78], [7.742, 8.668, 14.174], [0.755, 7.386, 18.593], [4.553, 5.474, 15.014], [1.584, 1.38, 16.058], [0.471, 7.987, 16.272], [7.223, 9.008, 19.272], [3.876, 2.376, 12.458], [6.045, 7.63, 15.604], [8.698, 6.753, 14.208], [6.918, 1.579, 14.292], [2.043, 2.959, 18.801], [2.278, 10.355, 15.231], [7.06, 10.328, 14.804]]}, "structure_after_r2SCAN": {"cell_angstrom": [10.5, 10.5, 29.0], "elements": "O Si Si O O O Si O O O O Si O Si Si O Si Si O O O Si Si O O O O O O O O O Si O O O Si Si O O O Si O O O O Si O Si O Si O O O O Si O O Si Si O O Si Si O O Si O Si O O O Hf O O Hf O O Hf O O O Hf Hf Hf O O Hf O O Hf O O Hf O O O Hf O O O O O O Hf Hf O O O O O O O O O O O Hf Hf O O O O O O Hf Hf O O Hf O O Hf Hf Hf O O O O Hf O Hf Hf Hf Ti O O Ti O O Ti O O O O O W Ti Ti O Ti O O O O O W O O O", "tags": "11011110011110101111101110110111100101000000001100000110011111001001000012212211222112212211122211111112211121121222122111212212221122222111122111111111111111111111111111", "positions_angstrom": [[1.318, 2.379, 9.462], [1.79, 8.078, 9.213], [0.545, 3.571, 8.677], [0.012, 2.639, 16.579], [0.162, 4.755, 9.765], [6.093, 1.016, 12.538], [0.988, 3.555, 13.237], [4.433, 6.752, 5.091], [5.133, 9.379, 5.586], [5.951, 9.074, 9.999], [4.825, 5.475, 9.293], [10.173, 6.198, 10.27], [8.752, 4.509, 15.677], [8.955, 9.348, 6.727], [3.09, 8.837, 11.725], [5.259, 4.156, 5.146], [5.845, 8.034, 11.262], [4.54, 6.97, 15.104], [3.431, 7.479, 16.261], [0.585, 2.977, 11.803], [7.912, 4.782, 12.296], [8.358, 6.497, 7.981], [4.584, 1.033, 11.832], [5.327, 4.661, 12.112], [10.185, 4.51, 13.662], [4.256, 7.725, 7.528], [8.819, 6.532, 9.498], [0.509, 7.606, 10.105], [6.817, 6.023, 7.904], [3.807, 10.174, 12.25], [9.984, 0.232, 15.245], [4.253, 7.736, 11.419], [5.851, 0.067, 9.322], [9.848, 2.943, 7.703], [9.446, 10.3, 7.941], [3.746, 7.72, 13.904], [4.066, 5.213, 5.524], [0.494, 1.767, 10.766], [5.896, 3.523, 7.557], [5.955, 1.586, 5.631], [10.474, 4.151, 5.414], [6.244, 3.152, 6.011], [1.408, 8.662, 7.764], [2.59, 8.597, 5.523], [10.284, 9.016, 5.802], [8.441, 7.936, 7.301], [6.643, 5.084, 11.326], [9.542, 1.571, 10.078], [6.064, 0.06, 6.245], [7.864, 3.404, 5.824], [1.165, 8.214, 6.231], [2.559, 4.74, 5.077], [1.379, 4.453, 7.58], [7.352, 0.63, 9.337], [0.778, 0.359, 11.524], [1.242, 4.994, 6.028], [0.971, 6.608, 6.06], [2.519, 6.645, 9.092], [9.116, 5.556, 12.995], [8.896, 0.241, 9.421], [4.862, 0.977, 10.222], [6.915, 4.235, 9.947], [9.262, 3.897, 6.489], [3.867, 6.323, 8.318], [1.707, 8.513, 12.608], [5.434, 0.229, 7.745], [4.122, 8.143, 5.93], [2.521, 9.127, 10.18], [6.134, 4.733, 8.618], [9.126, 5.378, 7.131], [7.634, 10.082, 6.088], [3.843, 5.244, 7.124], [5.427, 10.117, 19.453], [5.519, 7.497, 21.825], [5.518, 10.22, 21.632], [4.265, 3.936, 13.545], [9.018, 7.497, 21.824], [7.27, 5.011, 23.586], [9.224, 6.429, 16.119], [0.815, 2.385, 14.325], [9.021, 10.22, 21.632], [0.268, 2.57, 23.636], [9.018, 3.718, 23.213], [3.983, 2.253, 18.281], [6.709, 7.842, 17.343], [3.768, 5.011, 23.587], [9.017, 2.246, 21.824], [2.099, 8.37, 14.841], [3.768, 7.819, 23.639], [7.268, 2.569, 23.642], [8.895, 9.983, 19.591], [0.292, 6.416, 19.949], [3.096, 2.016, 16.375], [9.02, 8.967, 23.215], [0.269, 7.819, 23.638], [0.269, 10.262, 23.589], [3.892, 3.753, 19.704], [0.092, 2.209, 18.569], [4.927, 8.888, 17.737], [10.344, 5.704, 17.629], [2.32, 4.405, 13.359], [9.919, 8.608, 18.511], [4.068, 8.622, 19.958], [0.268, 5.012, 23.587], [2.019, 3.717, 23.213], [2.071, 4.637, 19.577], [0.195, 3.859, 19.807], [5.554, 0.888, 17.793], [7.268, 10.26, 23.589], [7.241, 0.886, 19.876], [5.571, 2.637, 14.525], [9.02, 4.971, 21.629], [3.807, 6.214, 19.986], [2.019, 10.22, 21.632], [5.519, 4.971, 21.63], [5.519, 2.246, 21.826], [7.292, 5.786, 20.016], [5.519, 3.718, 23.214], [7.268, 6.382, 22.113], [2.329, 6.1, 18.152], [8.875, 0.526, 17.82], [5.838, 3.42, 18.225], [2.019, 2.245, 21.824], [7.922, 6.276, 17.606], [3.769, 2.57, 23.639], [3.768, 1.131, 22.115], [7.262, 1.953, 17.916], [7.269, 7.819, 23.64], [2.018, 4.971, 21.63], [2.019, 8.967, 23.214], [10.439, 0.834, 19.974], [3.97, 0.996, 19.836], [0.268, 6.381, 22.112], [5.52, 8.967, 23.215], [0.267, 1.131, 22.114], [2.018, 7.497, 21.822], [3.768, 10.261, 23.59], [9.282, 9.086, 13.157], [8.339, 8.405, 16.071], [9.112, 5.119, 19.33], [2.108, 8.534, 18.3], [7.268, 1.131, 22.115], [3.768, 6.382, 22.112], [5.493, 5.019, 19.466], [10.025, 9.851, 16.67], [8.414, 2.225, 13.51], [7.734, 2.05, 15.911], [10.425, 9.235, 11.789], [8.638, 3.28, 18.61], [6.612, 6.657, 10.953], [9.389, 2.945, 15.216], [6.59, 8.526, 12.64], [9.976, 6.33, 11.862], [0.95, 0.406, 17.363], [9.214, 9.527, 10.461], [5.259, 6.431, 17.992], [3.682, 7.62, 18.504], [7.694, 8.589, 14.086], [0.722, 7.262, 18.314], [4.596, 5.382, 14.905], [1.583, 1.292, 15.806], [0.452, 7.852, 16.068], [7.179, 8.906, 19.036], [3.804, 2.293, 12.385], [6.043, 7.592, 15.354], [8.64, 6.671, 14.073], [6.925, 1.506, 14.141], [1.999, 2.863, 18.517], [2.251, 10.231, 15.037], [7.058, 10.258, 14.668]]}, "run_times": ["melt and quench of 2 cells with the learned potential PET-MAD, 64 runs (170 atoms): 3,708 to 6,446 s each on 4 vCPUs (AMD EPYC).", "r²SCAN relaxation, 128 runs (170 atoms): 111 to 1,023 s each on 16 vCPUs (AMD EPYC, Intel Xeon).", "HSE06 single point, 4 runs (170 atoms): 633 to 946 s each on 16 vCPUs (AMD EPYC, Intel Xeon)."]}